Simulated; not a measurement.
{"formula": "Pd5Bi4", "space_group": "I4/m", "property": "optical response and colour of a metal", "method": {"name": "r²SCAN", "program": "dft", "known_error": "In our tests on 21 metals, its reflectance near 633 nm missed the measured one by 4 percentage points in the median, but by 19 to 28 in copper, TiN and AuAl₂, and in an earlier test by 38 in VN."}, "notes": ["The spectrum is that of independent particles, without local fields or spin–orbit coupling. The free electrons' damping isn't calculated, but taken as 0.1 eV. The transitions between bands are smeared by 0.1 eV, and their lifetimes, which would smooth peaks and dips, are left out.", "A reflectance is a flat surface's at normal incidence, and the colour is that of its mirror reflection in daylight. They and ε are means over polarisations. The film is free-standing and has that mean ε, and the sunlight is AM1.5G. The sphere is far smaller than the wavelength, and a value for a range is a mean over photon energy.", "The lowest plasmon is taken as the first energy at which ε₁ rises through zero with an ε₂ under 2, or under 5 if that zero is sharp. The strongest peak of energy loss can lie far higher. Over 8 eV ε₁ often grazes zero, so the plasmon can be many eV wide, and another zero could have counted. Its energy hasn't been tested against measurement."], "structure": {"cell": {"a": 10.118, "c": 4.046}, "sites": [["Pd", "2a", 0, 0, 0], ["Pd", "8h", 0.3184, 0.4171, 0], ["Bi", "8h", 0.0912, 0.268, 0]], "relaxed_in": "r²SCAN", "starting_structure": "a calculated one from the Alexandria database"}, "values": {"unscreened_plasma_energy_of_free_electrons_eV": 3.78, "least_unscreened_plasma_energy_over_polarisations_eV": 3.55, "polarisation_of_plasmon_and_onset": "along c", "lowest_plasmon_eV": 10.99, "interband_onset_eV": null, "reflectance_percent": {"450 nm": 57, "550 nm": 61, "633 nm": 62, "650 nm": 63}, "permittivity_at_633_nm": {"ε1": -7.9, "ε2": 18}, "interband_ε2": {"0.5 eV": 106, "0.75 eV": 64, "1 eV": 48, "1.25 eV": 42, "1.5 eV": 27, "2 eV": 18, "3 eV": 11, "5 eV": 5.2}, "plasmonic_quality_−ε1/ε2_at_633_nm": 0.43, "colour_CIELAB": {"L*": 82, "a*": 0, "b*": 3, "C*": 3}, "sunlight_absorbed_by_an_opaque_piece_percent": 34, "daylight_through_a_10_nm_film_percent": 25, "width_of_hyperbolic_range_eV": 0.0, "absorption_of_a_small_sphere_in_water_um2_per_um3": {"400 to 700 nm": 18, "700 to 1350 nm": 4.0}, "mean_interband_ε2_from_800_to_2500_nm": 54}, "ground_state": {"method": "r²SCAN", "program": "dft", "energy_above_hull_meV_per_atom": 71, "magnetic_order": "none"}, "notes_on_the_results": {"notes": ["The free electrons' plasma energy is 3.78 eV (3.6 across c and 4.2 along c). The plasmon is given for light polarised along c, where the crystal conducts best. That polarisation's ε₁ first rises through zero at 5.89 eV, but with an ε₂ of 4.0 that is too damped to count as a plasmon. With such a loss a zero counts only if its width is under a fifth of its energy, and this one's width is 5.29 eV. The lowest zero that is sharp, or has little loss, is the plasmon at 10.99 eV.", "For light polarised along c, the ε₂ of the transitions between bands is already over 1 at 0.3 eV, the lowest energy that is looked at, so no onset is given. A clear window, in which it stays under 1 just above the plasmon, is looked for only where the plasmon lies under 5 eV.", "At 633 nm, depending on the polarisation, it reflects 60% across c and 67% along c, a contrast of 7 points.", "The absorption of a small sphere of it in water has no strong, clear peak between 0.5 and 5 eV, but rises to 89 μm² per μm³ by 5 eV. The sphere's plasmon needs ε₁ near −3.5 and a small ε₂.", "From 5.89 eV to 6.22 eV, ε₁ is negative for one polarisation and positive for another. But to count as hyperbolic it has to be larger in size than ε₂ in both, and no such range is 0.05 eV wide. Within that stretch it comes nearest at 6.08 eV, where ε is −1.6 + 4.3i across c and 0.16 + 4.3i along c."]}, "run_times": {"this_property": ["r²SCAN single point with independent-particle optics (9 atoms, 324 k-points, 162-point k-mesh for the optics, 160 bands, k·p interpolation between the k-points): 2.1 min on 4 vCPUs (Intel Xeon)."]}}